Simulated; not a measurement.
{"formula": "Ag2NiTeO6", "space_group": "P-1", "property": "electric field gradients and quadrupole couplings", "method": {"name": "r²SCAN+U (U = 2.4 eV on Ni)", "program": "our DFT code", "known_error": "In our tests on 74 crystals, none a known magnet or with a U, 83 quadrupole couplings lay typically 10% from the measured ones, but small ones can be far off, and in four salts with nearly degenerate d orbitals Fe's Mössbauer splittings were mostly 1.6 to 3 times too large."}, "notes": ["The gradients are for atoms at rest. Vzz is the tensor's principal value of largest size. A coupling is the size of eQVzz/h, for the isotope's tabulated quadrupole moment Q (Stone, IAEA, INDC(NDS)-0833, 2021). A site's number counts its element's sites in the structure's order.", "Spin–orbit coupling is left out, which can move the gradients at and beside Te. In our tests it moved some heavy elements' by next to nothing, and Bi's in Bi₂Se₃ by over half.", "The gradient at Ni is less sure than the known error says. In our repeats of gradients over 0.3 × 10²¹ V/m² that passed our other checks, our DFT code's and VASP's sizes differed by over a quarter at 17 of 48 sites of Ni and 12 of 44 of Ir, against 4% of all others.", "The gradients are those of the magnetic state, whose order, uneven filling of the orbitals or slight distortion can give a site a gradient or an asymmetry that the structure's symmetry forbids. Where it makes a site's atoms differ, the largest is given. An NQR line leaves out the hyperfine field of that order, which would split it.", "The remaining notes are on the crystal's structure and ground state.", "r²SCAN+U can choose the wrong magnetic order, or give one to a crystal that really has none."], "caution": "Some of these results are doubtful; see the notes after them.", "structure": {"cell": {"a": 5.605, "b": 5.709, "c": 7.485, "alpha": 92.42, "beta": 90.2, "gamma": 93}, "sites": [["Ag", "2i", 0.2446, 0.1531, 0.0424], ["Ag", "2i", 0.2458, 0.168, 0.5408], ["Ni", "2i", 0.2641, 0.6997, 0.2477], ["Te", "2i", 0.2474, 0.7191, 0.749], ["O", "2i", 0.0478, 0.1123, 0.2899], ["O", "2i", 0.0689, 0.4324, 0.7006], ["O", "2i", 0.163, 0.7506, 0.9974], ["O", "2i", 0.3329, 0.7744, 0.5049], ["O", "2i", 0.4136, 0.0487, 0.7902], ["O", "2i", 0.463, 0.4231, 0.1997]], "relaxed_in": "r²SCAN+U (U = 2.4 eV on Ni)", "starting_structure": "a calculated one from the Open Quantum Materials Database"}, "values": {"sites": {"Ag1": {"Vzz_1e21_V_per_m2": 8.72, "asymmetry": 0.22}, "Ag2": {"Vzz_1e21_V_per_m2": -7.34, "asymmetry": 0.89}, "Ni": {"Vzz_1e21_V_per_m2": -6.19, "asymmetry": 0.49, "isotope": "61Ni", "quadrupole_coupling_size_MHz": 24.3, "highest_NQR_line_MHz": 12.6}, "Te": {"Vzz_1e21_V_per_m2": 3.5, "asymmetry": 0.49}, "O1": {"Vzz_1e21_V_per_m2": -8.4, "asymmetry": 0.67, "Vzz_axis": "at 81° to its shortest bond (to Te)", "isotope": "17O", "quadrupole_coupling_size_MHz": 5.2, "highest_NQR_line_MHz": 1.45}, "O2": {"Vzz_1e21_V_per_m2": -12.2, "asymmetry": 0.86, "Vzz_axis": "at 88° to its shortest bond (to Te)", "isotope": "17O", "quadrupole_coupling_size_MHz": 7.58, "highest_NQR_line_MHz": 2.05}, "O3": {"Vzz_1e21_V_per_m2": 10.2, "asymmetry": 0.28, "Vzz_axis": "towards a neighbouring Te", "isotope": "17O", "quadrupole_coupling_size_MHz": 6.34, "highest_NQR_line_MHz": 1.87}, "O4": {"Vzz_1e21_V_per_m2": 10.4, "asymmetry": 0.49, "Vzz_axis": "towards a neighbouring Te", "isotope": "17O", "quadrupole_coupling_size_MHz": 6.44, "highest_NQR_line_MHz": 1.85}, "O5": {"Vzz_1e21_V_per_m2": -5.43, "asymmetry": 0.83, "Vzz_axis": "at 86° to its shortest bond (to Te)", "isotope": "17O", "quadrupole_coupling_size_MHz": 3.36, "highest_NQR_line_MHz": 0.914}, "O6": {"Vzz_1e21_V_per_m2": 12.0, "asymmetry": 0.96, "Vzz_axis": "towards a neighbouring Te", "isotope": "17O", "quadrupole_coupling_size_MHz": 7.43, "highest_NQR_line_MHz": 1.98}}}, "ground_state": {"method": "r²SCAN+U", "program": "our DFT code", "energy_above_hull_meV_per_atom": 105, "magnetic_order": "ferrimagnetic"}, "notes_on_the_results": {"notes": ["By Löwdin's projections, O2's p orbital along the axis of Vzz holds 1.89 electrons, and the two across it 1.61 each on average; O4's p orbital along the axis of Vzz holds 1.53 electrons, and the two across it 1.79 each on average; O6's p orbital along the axis of Vzz holds 1.50 electrons, and the two across it 1.81 each on average. These counts move charge from anions to cations, so they compare only between sites with like neighbours, and to about 0.03 electron. In our tests such counts followed large changes of a gradient, but not always those of about 10%.", "Where the asymmetry is near 1, Vzz's sign and axis say little.", "The remaining notes are on the crystal's structure and ground state.", "The crystal's relaxation began in space group R-3 with 10 atoms in the primitive cell, and didn't keep that symmetry.", "The electrons with a U may settle in several states, and this is the lowest that a search found in this cell.", "The crystal has moments on Ag, which has no U, and in our tests on such compounds so narrow a gap in r²SCAN+U was typically a seventh of HSE06's."]}, "run_times": {"this_property": ["Our DFT code, r²SCAN+U single point with electric field gradients (40 atoms, 256 k-points, spin-polarised): 5.2 min on 32 vCPUs (AMD EPYC).", "Our DFT code, r²SCAN+U single point (40 atoms, 256 k-points, spin-polarised): 6.3 min on 32 vCPUs (AMD EPYC).", "Together these used 6.1 vCPU-hours."]}}